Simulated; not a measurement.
{"formula": "PaI4Cl", "space_group": "I4/m", "property": "spin–orbit splittings at the band edges", "method": {"name": "r²SCAN with spin–orbit coupling", "program": "dft", "known_error": "In our tests on 11 semiconductors with no atom heavier than tellurium, r²SCAN's split-off energies were typically 5% under the measured ones (in Carrier and Wei, arXiv:cond-mat/0403409), while its gaps are usually too narrow, and its spin splittings have had only one test against measurement (Sakano et al., arXiv:1205.3005)."}, "notes": ["The bands, and so the gap, were made self-consistent with spin–orbit coupling, with no atom moved.", "The crystal has an inversion, which with time reversal keeps every level twofold, so no band's spins are split.", "Coordinates of k are in the reciprocal axes of the conventional cell.", "The remaining notes are on the crystal's structure and ground state.", "Few compounds of Pa have been made, so a missing competing phase is likelier than usual.", "Where empty 5f levels set the gap, that in r²SCAN+rVV10 can be far narrower than a hybrid functional's, and we haven't tested it against measurement.", "With spin–orbit coupling a gap in r²SCAN+rVV10 is usually too narrow, so it needn't be nearer the real one than the gap without."], "structure": {"cell": {"a": 9.681, "c": 5.392}, "sites": [["Pa", "2a", 0, 0, 0], ["I", "8h", 0.0843, 0.2859, 0], ["Cl", "2b", 0, 0, 0.5]], "relaxed_in": "r²SCAN+rVV10", "starting_structure": "a calculated one from the Alexandria database"}, "values": {"r²SCAN_gap_without_the_coupling_eV": 1.38, "r²SCAN_gap_with_the_coupling_eV": 1.16, "valence_top_at": "near k = (0.63, 0.04, 0)", "conduction_bottom_at": "near k = (0.5, 0.01, 0.49)", "valence_spin_splitting_meV": 0, "valence_spin_splitting_coefficient_α_eV_Å": 0, "conduction_spin_splitting_meV": 0, "conduction_spin_splitting_coefficient_α_eV_Å": 0}, "ground_state": {"method": "r²SCAN+rVV10", "program": "dft", "energy_above_hull_meV_per_atom": 32, "magnetic_order": "none"}, "notes_on_the_results": {"notes": ["Without the coupling, neither edge is a threefold level that lies clear of the other bands, so no split-off energy is given."]}, "run_times": {"this_property": ["r²SCAN single point, 2 runs (6 atoms): 8 s (45 k-points) and 14 s (160 k-points) on 4 vCPUs (Intel Xeon).", "r²SCAN single point with band energies, 3 runs (6 atoms, 45 k-points): from 13 s (bands at 22 k-points) to 17 s (bands at 42 k-points) on 4 vCPUs (Intel Xeon), summing to 43 s.", "r²SCAN+SOC single point with band energies (6 atoms, 45 k-points, with a search for the band edges over many further k-points): 10 s on 16 vCPUs (Intel Xeon).", "Together these used 7.0 vCPU-minutes."]}}